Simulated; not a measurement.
{"formula": "CuAuIn", "space_group": "Imma", "property": "relaxed structure and formation energy", "method": {"name": "r²SCAN", "program": "our DFT code", "known_error": "On alloys and other crystals with few anions or none in our tests, it missed measured formation enthalpies by 0.05 eV per atom and volumes by 1.5% on average. Its competing phases and elements may have used any of our builds. Put on one zero, their energies agreed within 0.13 meV per atom in nine of ten, but about one magnetic run in fifty ended in another state."}, "notes": ["The values with spin–orbit coupling rest on a further run, with no atom moved. All the others leave it out. In our tests on six compounds, our DFT code and VASP differed by 0.01 eV per atom on average in the coupling's effect on the formation energy.", "The hull is built from a list of measured and predicted phases of these elements, in the same method. Most of those were relaxed by a learned potential and then loosely by DFT, which in a few left the potential's cell as it was.", "In our tests the cohesive energies of 22 transition metals missed by 0.4 eV per atom on average, and a compound carries its elements' errors in proportion.", "The states at the Fermi level are averaged over about 0.1 eV.", "The formation energy is relative to fcc Cu, fcc Au and tetragonal In.", "Our list of phases has no other structure of this formula, so none was compared."], "structure": {"cell": {"a": 5.238, "b": 5.499, "c": 7.235}, "sites": [["Cu", "4c", 0.25, 0.25, 0.25], ["Au", "4a", 0, 0, 0], ["In", "4e", 0, 0.25, 0.6161]], "relaxed_in": "r²SCAN", "before_relaxation": {"source": "a calculated one from the Alexandria database", "space_group": "C2/c", "cell": {"a": 7.842, "b": 7.036, "c": 5.307, "beta": 131.48}, "sites": [["Cu", "4a", 0, 0, 0], ["Au", "4c", 0.25, 0.25, 0], ["In", "4e", 0, 0.3635, 0.25]]}}, "values": {"formation_energy_eV_per_atom": -0.063, "energy_above_hull_meV_per_atom": 123, "cohesive_energy_eV_per_atom": 3.3, "band_gap_eV": 0.0, "states_at_fermi_level_per_eV_per_atom": 0.29, "unenhanced_sommerfeld_coefficient_mJ_per_K2_per_mol_of_atoms": 0.68, "density_g_per_cm3": 11.96, "volume_Å3_per_atom": 17.37, "magnetic_order": "none", "formation_energy_with_spin_orbit_eV_per_atom": -0.074, "band_gap_with_spin_orbit_eV": 0.0, "states_at_fermi_level_with_spin_orbit_per_eV_per_atom": 0.28, "dimensions_of_bonding": 3, "is_polar": false, "nearest_neighbours_Å": {"Cu–Au": 2.62, "Cu–Cu": 2.62, "Cu–In": 2.95}, "neighbours": {"Cu": "2 Cu at 2.62 Å, 4 Au at 2.62 Å and 6 In (2 at 2.95 and 4 at 3.20 Å) [icosahedron]", "Au": "4 Cu at 2.62 Å, 2 Au at 2.75 Å and 6 In (4 at 3.08 and 2 at 3.10 Å) [icosahedron]", "In": "6 Cu (2 at 2.95 and 4 at 3.20 Å), 6 Au (4 at 3.08 and 2 at 3.10 Å) and 4 In (2 at 3.22 and 2 at 3.26 Å)"}, "lowest_mixture_of_other_formulas": [{"formula": "AuIn", "space_group": "Cmcm", "share_of_atoms": 0.667, "formation_energy_eV_per_atom": -0.28, "structure_is_from": "our own calculations"}, {"formula": "Cu", "share_of_atoms": 0.333}], "energy_above_that_mixture_meV_per_atom": 123}, "notes_on_the_results": {"notes": ["DFT reaches this structure both by itself and after a learned potential has taken the relaxation's first steps. No distortion of lower symmetry was looked for, except any that an order of spins or orbitals brings, so the crystal may be unstable against one.", "The crystal's relaxation began in space group C2/c with 6 atoms in the primitive cell, and ended within 0.03 Å of the higher symmetry of space group Imma.", "No lower state came from starting with parallel spins."]}, "run_times": {"relaxation_and_ground_state": ["The learned potential PET-MAD, first guess at the structure, which DFT may not use (6 atoms): 11 s on 4 vCPUs (Intel Xeon).", "Our DFT code, r²SCAN single point, 6 runs (6 atoms): from 7 s (7×7×7 k-mesh, light settings) to 20 s (10×10×10 k-mesh) on 4 vCPUs, summing to 77 s.", "Our DFT code, r²SCAN relaxation, 3 runs (6 atoms): from 11 s (7×7×7 k-mesh, 10 steps) to 17 s (7×7×7 k-mesh, 13 steps) on 16 vCPUs, summing to 42 s.", "Our DFT code, r²SCAN relaxation, 2 runs (6 atoms): 23 s (5×5×5 k-mesh, 11 steps) and 23 s (144 k-points, 5 steps) on 4 vCPUs (Intel Xeon).", "Our DFT code, r²SCAN single point with band energies (6 atoms, 432 k-points, bands at 322 k-points): 6 s on 16 vCPUs (AMD EPYC).", "Our DFT code, r²SCAN single point with density of states (6 atoms, 192 k-points, 1,536-point k-mesh for the density of states): 30 s on 4 vCPUs (Intel Xeon).", "Our DFT code, r²SCAN+SOC single point with density of states (6 atoms, 192 k-points, 1,536-point k-mesh for the density of states): 16 s on 16 vCPUs (AMD EPYC).", "Together these used 28 vCPU-minutes."]}}